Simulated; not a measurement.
{"formula": "Sr2P2S6", "space_group": "P2_1/c", "property": "surface energy and band edges", "of": {"face": "(0 1 1)", "termination": "SrS, with 2 S at 0.60 Å beneath it as cut"}, "method": {"name": "r²SCAN on a slab, with HSE06 for the band edges that are marked so", "program": "dft", "known_error": "In our tests on ten faces, ionisation energies were on average 0.4 eV off in HSE06 and 0.8 in r²SCAN, and up to 1.1 and 1.7 too low (MgO), and seven faces' affinities 0.3 and 0.4 eV off on average, and up to 0.9 and 1.2; the surface energy is untested."}, "notes": ["The cut breaks 9.8 Sr–S (3.11 to 3.21 Å) bonds per nm², for the two new faces together.", "The slab is bare and stoichiometric. A learned potential (PET-OMat) chose its cut and starting positions, from which r²SCAN relaxed it, with its middle held. A reconstruction may have been missed.", "The remaining notes are on the crystal's structure and ground state.", "The gap in r²SCAN is typically 20 to 30% too narrow, by our tests."], "values": {"surface_energy_J_per_m2": 0.28, "ionisation_energy_eV": 5.73, "electron_affinity_eV": 2.18, "ionisation_energy_hse06_eV": 6.16, "electron_affinity_hse06_eV": 1.89, "gap_at_face_eV": 3.55, "tensile_surface_stress_averaged_over_directions_N_per_m": 0.2, "outer_atoms_move_out_from_slab_middle_A": {"S": 0.01, "Sr": -0.53}}, "structure": {"cell": {"a": 6.717, "b": 7.632, "c": 11.436, "beta": 124.27}, "sites": [["Sr", "4e", 0.2092, 0.1132, 0.2493], ["P", "4e", 0.1285, 0.6071, 0.0655], ["S", "4e", 0.0894, 0.2025, 0.9415], ["S", "4e", 0.2794, 0.688, 0.9633], ["S", "4e", 0.3602, 0.5037, 0.2589]], "relaxed_in": "r²SCAN", "starting_structure": "a calculated one from the Materials Project", "slab": {"atoms": 60, "thickness_A": 17.8, "surface_cell": {"a": 6.72, "b": 12.15, "gamma": 91.3}}}, "ground_state": {"method": "r²SCAN", "program": "dft", "energy_above_hull_meV_per_atom": 0, "magnetic_order": "none"}, "run_times": {"this_property": ["The learned potential PET-OMat, first guess at the structure, which DFT may not use (20 atoms): 12 s on 4 vCPUs (AMD EPYC).", "The learned potential PET-OMat, screening and relaxations of candidate slabs, 3 runs (at most 128 atoms): from 76 s (1 face) to 7.7 min (15 faces) on 16 vCPUs (AMD EPYC), summing to 10 min.", "r²SCAN relaxation in a fixed cell, 6 runs (6 k-points, cell with vacuum): from 16 s (40 atoms, 4 steps) to 41 s (60 atoms, 7 steps) on 16 vCPUs (AMD EPYC), summing to 3.0 min.", "r²SCAN single point, 6 runs (cell with vacuum): from 13 s (40 atoms, 6 k-points) to 50 s (60 atoms, 9 k-points) on 16 vCPUs, summing to 2.6 min.", "r²SCAN single point, 6 runs: from 10 s (20 atoms, 30 k-points) to 54 s (40 atoms, 4 k-points, cell with vacuum) on 4 vCPUs (AMD EPYC), summing to 2.7 min.", "r²SCAN single point with band energies, 3 runs (60 atoms, cell with vacuum): from 55 s (6 k-points, bands at 14 k-points) to 98 s (9 k-points, bands at 17 k-points) on 16 vCPUs (AMD EPYC), summing to 3.5 min.", "r²SCAN single point with band energies, 2 runs (20 atoms, bands at 1 k-point): 11 s (12 k-points) and 13 s (18 k-points) on 4 vCPUs (AMD EPYC).", "HSE06 single point with band energies (20 atoms, 12 k-points, bands at 1 k-point): 18 s on 16 vCPUs (AMD EPYC).", "HSE06 single point, 3 runs (40 atoms, cell with vacuum): from 8.7 min (2 k-points) to 19 min (4 k-points) on 16 vCPUs, summing to 43 min.", "Together these used 17 vCPU-hours.", "These runs were for 3 cuts of its faces together."]}}